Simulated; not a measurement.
{"series": "surface segregation, as the strain changes (dopant: O; its sublattice: anion sites; crystal: GaN; face: (10-10); cover: none)", "what_changes": "the strain", "about": "These values are gathered from the members' own records, and the series may have further members that aren't given here. A pair of members is compared in the methods that have both. The methods disagree on it if two put it in opposite orders, each by more than any stated margin, and it's otherwise too close to tell if one is within that margin. Signs are counted likewise. A percentage is null where the mean size is within the margin. Agreement between methods doesn't show that they're right.", "quantities": [{"quantity": "the segregation energy from a deep layer to the lowest site in the outermost layer of the atoms that it replaces, with any cover left in place, in eV", "methods_and_checks": ["Plane-wave PAW DFT on slabs in the DFT code, with no zero-point terms. The structures were relaxed with r²SCAN+rVV10, and any other method is a single point on those. This sort of step missed our check against measurements. Against 6 measured segregation enthalpies on Si(001) and Ge(001), r²SCAN+rVV10 was off by 0.29 eV on average (53% of their mean size), and too low in 4. On the same structures the error was 0.30 eV (53%) in HSE06-D3(BJ), 0.26 eV (47%) in rev-vdW-DF2, 0.28 eV (51%) in RPBE. Of 9 differences over 0.3 eV between those cases, r²SCAN+rVV10 had the right sign in 8, and was off by 0.39 eV (72%) on average. The references are all one laboratory's, from growth that may not have reached equilibrium, and no compound was checked. RPBE has no dispersion term, so can put a state that dispersion binds, as it does a large adsorbed molecule, far too high. The methods' agreement is therefore also counted without it. "], "members": [{"member": "strained by −3.0% in its plane", "note": "Its own record lists a doubt. Its deep reference's carrier is trapped far from the dopant, so the value depends on that depth.", "r²SCAN+rVV10": -1.91, "HSE06-D3(BJ)": -2.06, "rev-vdW-DF2": -1.73, "RPBE": -1.68}, {"member": "none", "note": "Its own record lists a doubt. Its deep reference's carrier is trapped far from the dopant, so the value depends on that depth.", "r²SCAN+rVV10": -1.82, "HSE06-D3(BJ)": -1.96, "rev-vdW-DF2": -1.64, "RPBE": -1.62}, {"member": "strained by +3.0% in its plane", "note": "Its own record lists a doubt. On a finer k-mesh, r²SCAN+rVV10 gives -1.37 eV. The program warned of one of its states in HSE06-D3(BJ).", "r²SCAN+rVV10": -1.53, "HSE06-D3(BJ)": -1.73, "rev-vdW-DF2": -1.24, "RPBE": -1.25}], "agreement": {"margin": 0.03, "all methods but RPBE": {"on_each_member's_sign": {"agree": 3, "disagree": 0}, "on_each_pair's_order": {"agree": 3, "disagree": 0}}, "all methods": {"on_each_member's_sign": {"agree": 3, "disagree": 0}, "on_each_pair's_order": {"agree": 3, "disagree": 0}}, "HSE06-D3(BJ) against r²SCAN+rVV10": {"on_each_member's_sign": {"agree": 3, "disagree": 0}, "on_each_pair's_order": {"agree": 3, "disagree": 0}, "mean_difference": -0.163, "mean_absolute_difference_as_percent_of_the_mean_size": 9.3, "mean_absolute_difference_in_changes_between_members_as_percent_of_their_mean_size": 15.8}, "rev-vdW-DF2 against r²SCAN+rVV10": {"on_each_member's_sign": {"agree": 3, "disagree": 0}, "on_each_pair's_order": {"agree": 3, "disagree": 0}, "mean_difference": 0.217, "mean_absolute_difference_as_percent_of_the_mean_size": 12.4, "mean_absolute_difference_in_changes_between_members_as_percent_of_their_mean_size": 28.9}, "RPBE against r²SCAN+rVV10": {"on_each_member's_sign": {"agree": 3, "disagree": 0}, "on_each_pair's_order": {"agree": 3, "disagree": 0}, "mean_difference": 0.237, "mean_absolute_difference_as_percent_of_the_mean_size": 13.5, "mean_absolute_difference_in_changes_between_members_as_percent_of_their_mean_size": 21.1}}}, {"quantity": "the segregation energy from a deep layer to the lowest site in the second outermost layer of the atoms that it replaces, with any cover left in place, in eV", "methods_and_checks": ["Plane-wave PAW DFT on slabs in the DFT code, with no zero-point terms. The structures were relaxed with r²SCAN+rVV10, and any other method is a single point on those. This sort of step missed our check against measurements. Against 6 measured segregation enthalpies on Si(001) and Ge(001), r²SCAN+rVV10 was off by 0.29 eV on average (53% of their mean size), and too low in 4. On the same structures the error was 0.30 eV (53%) in HSE06-D3(BJ), 0.26 eV (47%) in rev-vdW-DF2, 0.28 eV (51%) in RPBE. Of 9 differences over 0.3 eV between those cases, r²SCAN+rVV10 had the right sign in 8, and was off by 0.39 eV (72%) on average. The references are all one laboratory's, from growth that may not have reached equilibrium, and no compound was checked. RPBE has no dispersion term, so can put a state that dispersion binds, as it does a large adsorbed molecule, far too high. The methods' agreement is therefore also counted without it. "], "members": [{"member": "strained by −3.0% in its plane", "note": "Its own record lists a doubt. Its deep reference's carrier is trapped far from the dopant, so the value depends on that depth.", "r²SCAN+rVV10": -0.55, "HSE06-D3(BJ)": -0.62, "rev-vdW-DF2": -0.52, "RPBE": -0.49}, {"member": "none", "note": "Its own record lists a doubt. Its deep reference's carrier is trapped far from the dopant, so the value depends on that depth.", "r²SCAN+rVV10": -0.5, "HSE06-D3(BJ)": -0.57, "rev-vdW-DF2": -0.44, "RPBE": -0.42}, {"member": "strained by +3.0% in its plane", "note": "Its own record lists a doubt. On a finer k-mesh, r²SCAN+rVV10 gives -0.16 eV. The program warned of one of its states in HSE06-D3(BJ).", "r²SCAN+rVV10": -0.32, "HSE06-D3(BJ)": -0.47, "rev-vdW-DF2": -0.11, "RPBE": -0.13}], "agreement": {"margin": 0.03, "all methods but RPBE": {"on_each_member's_sign": {"agree": 3, "disagree": 0}, "on_each_pair's_order": {"agree": 3, "disagree": 0}}, "all methods": {"on_each_member's_sign": {"agree": 3, "disagree": 0}, "on_each_pair's_order": {"agree": 3, "disagree": 0}}, "HSE06-D3(BJ) against r²SCAN+rVV10": {"on_each_member's_sign": {"agree": 3, "disagree": 0}, "on_each_pair's_order": {"agree": 3, "disagree": 0}, "mean_difference": -0.0967, "mean_absolute_difference_as_percent_of_the_mean_size": 21.2, "mean_absolute_difference_in_changes_between_members_as_percent_of_their_mean_size": 34.8}, "rev-vdW-DF2 against r²SCAN+rVV10": {"on_each_member's_sign": {"agree": 3, "disagree": 0}, "on_each_pair's_order": {"agree": 3, "disagree": 0}, "mean_difference": 0.1, "mean_absolute_difference_as_percent_of_the_mean_size": 21.9, "mean_absolute_difference_in_changes_between_members_as_percent_of_their_mean_size": 78.3}, "RPBE against r²SCAN+rVV10": {"on_each_member's_sign": {"agree": 3, "disagree": 0}, "on_each_pair's_order": {"agree": 3, "disagree": 0}, "mean_difference": 0.11, "mean_absolute_difference_as_percent_of_the_mean_size": 24.1, "mean_absolute_difference_in_changes_between_members_as_percent_of_their_mean_size": 56.5}}}]}